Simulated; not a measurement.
{"formula": "MoO2(HPO4)·H2O", "space_group": "P2_1/m", "property": "electric field gradients and quadrupole couplings", "method": {"name": "r²SCAN+rVV10", "program": "dft", "known_error": "In our tests on 74 crystals, 83 quadrupole couplings of various elements lay typically 10% from the measured ones, and within 25% four times in five, though small ones can be far off."}, "notes": ["The gradients are for atoms at rest. Vzz is the tensor's principal value of largest size. A coupling is the size of eQVzz/h, for the isotope's tabulated quadrupole moment Q (Stone, IAEA, INDC(NDS)-0833, 2021). A site's number counts its element's sites in the structure's order.", "Our tests had no ²H. Where water or a CH₃, NH₃ or NH₄ group turns, a measured coupling is an average, and can be far smaller.", "The remaining notes are on the crystal's structure and ground state.", "In a wide-gap oxide of Ti, V, Nb, Ta, Mo or W, the gap in r²SCAN+rVV10 is typically 0 to 15% below the measured edge of absorption, by our tests."], "caution": "Some of these results are doubtful; see the notes after them.", "structure": {"cell": {"a": 6.652, "b": 6.317, "c": 6.994, "beta": 110.7}, "sites": [["Mo", "2e", 0.2228, 0.25, 0.3351], ["H", "2e", 0.5008, 0.25, 0.8021], ["H", "2e", 0.7542, 0.25, 0.2047], ["H", "2e", 0.8429, 0.25, 0.4445], ["P", "2e", 0.8394, 0.25, 0.8342], ["O", "2e", 0.0421, 0.25, 0.0184], ["O", "2e", 0.2896, 0.25, 0.5952], ["O", "2e", 0.4603, 0.25, 0.2989], ["O", "2e", 0.6458, 0.25, 0.9125], ["O", "2e", 0.8841, 0.25, 0.325], ["O", "4f", 0.1765, 0.5602, 0.3073]], "relaxed_in": "r²SCAN+rVV10", "starting_structure": "a measured one, of the deuterated compound, from the Crystallography Open Database"}, "values": {"sites": {"Mo": {"Vzz_1e21_V_per_m2": -8.41, "asymmetry": 0.86, "isotope": "95Mo", "quadrupole_coupling_size_MHz": 4.47, "highest_NQR_line_MHz": 1.21}, "H1": {"Vzz_1e21_V_per_m2": 2.84, "asymmetry": 0.11, "isotope": "2H", "quadrupole_coupling_size_MHz": 0.196, "highest_NQR_line_MHz": 0.152}, "H2": {"Vzz_1e21_V_per_m2": 3.84, "asymmetry": 0.13, "isotope": "2H", "quadrupole_coupling_size_MHz": 0.265, "highest_NQR_line_MHz": 0.208}, "H3": {"Vzz_1e21_V_per_m2": 4.06, "asymmetry": 0.14, "isotope": "2H", "quadrupole_coupling_size_MHz": 0.28, "highest_NQR_line_MHz": 0.22}, "P": {"Vzz_1e21_V_per_m2": -2.22, "asymmetry": 0.77}, "O1": {"Vzz_1e21_V_per_m2": 9.92, "asymmetry": 0.03, "Vzz_axis": "towards a neighbouring P", "isotope": "17O", "quadrupole_coupling_size_MHz": 6.14, "highest_NQR_line_MHz": 1.84}, "O2": {"Vzz_1e21_V_per_m2": 5.09, "asymmetry": 0.68, "Vzz_axis": "along b", "isotope": "17O", "quadrupole_coupling_size_MHz": 3.15, "highest_NQR_line_MHz": 0.878}, "O3": {"Vzz_1e21_V_per_m2": 5.91, "asymmetry": 0.16, "Vzz_axis": "along b", "isotope": "17O", "quadrupole_coupling_size_MHz": 3.66, "highest_NQR_line_MHz": 1.09}, "O4": {"Vzz_1e21_V_per_m2": 11.6, "asymmetry": 0.86, "Vzz_axis": "at 33° to the line to its nearest atom, an H", "isotope": "17O", "quadrupole_coupling_size_MHz": 7.19, "highest_NQR_line_MHz": 1.95}, "O5": {"Vzz_1e21_V_per_m2": -15.3, "asymmetry": 0.61, "Vzz_axis": "along b", "isotope": "17O", "quadrupole_coupling_size_MHz": 9.5, "highest_NQR_line_MHz": 2.68}, "O6": {"Vzz_1e21_V_per_m2": 10.3, "asymmetry": 0.2, "Vzz_axis": "towards a neighbouring P", "isotope": "17O", "quadrupole_coupling_size_MHz": 6.37, "highest_NQR_line_MHz": 1.89}}}, "ground_state": {"method": "r²SCAN+rVV10", "program": "dft", "energy_above_hull_meV_per_atom": 0, "magnetic_order": "none"}, "notes_on_the_results": {"notes": ["By Löwdin's projections, O4's p orbital along the axis of Vzz holds 1.47 electrons, and the two across it 1.80 each on average; O5's p orbital along the axis of Vzz holds 1.94 electrons, and the two across it 1.56 each on average; O6's p orbital along the axis of Vzz holds 1.53 electrons, and the two across it 1.77 each on average. These counts move charge from anions to cations, so they compare only between sites with like neighbours, and to about 0.03 electron. In our tests such counts followed large changes of a gradient, but not always those of about 10%.", "Where the asymmetry is near 1, Vzz's sign and axis say little."]}, "run_times": {"this_property": ["r²SCAN+rVV10 single point with electric field gradients (24 atoms, 150 k-points): 10 s on 16 vCPUs (AMD EPYC).", "r²SCAN+rVV10 single point (24 atoms, 150 k-points): 14 s on 16 vCPUs (AMD EPYC).", "Together these used 6.4 vCPU-minutes."]}}